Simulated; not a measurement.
{"material": "amorphous SiO₂/largely crystalline HfO₂ with an oxide layer of 50% Mg and 50% Ti", "family": "dipole layers between amorphous silica and largely crystalline hafnia", "design": {"dopant": "Mg", "codopant": "Ti", "share": 50}, "added_cations_1e14_per_cm2": {"Mg": 3.63, "Ti": 3.63}, "method": "Learned potentials made this structure. NEP89 quenched the two films, and PET-MAD relaxed them, and then, with every mass set to 25 u, melted the middle of the stack at 5000 K, held it at 3200 K for 4.5 ps, cooled it to 1400 K in 9 ps and then to 100 K, and relaxed it. r²SCAN at 500 eV (PAW, Γ point, dipole correction) then relaxed it for up to 12 steps, towards 0.12 eV/Å. Atoms tagged 0 stayed where the potentials put them, and those tagged 2 moved as one body. The undoped stacks' and crystalline oxides' values were calculated beforehand in the DFT code, with the same PAW files. A threshold shift is the vacuum step of a blank, which is the same stack with a layer of HfO₂, less this stack's.", "check_against_measurements": "This method missed its check: for six elements, differences between mean shifts were 0.32 V off, where 0.25 was allowed and predicting no change gives 0.44. That supports a large change's direction, and not its size. The other quantities are unchecked. Measured with Ti alone, in other stacks: about +0.25 V for 1 nm of its oxide (Maeng et al., Applied Physics Letters 96, 082905, 2010).", "limits": "There is no silicon channel, gate metal or fixed charge, and the layer was put at the interface by hand. The potentials have no explicit long-range electrostatics. PET-MAD's energies favour large dipoles more than r²SCAN's do, so it probably exaggerates differences between layers. The slab's free faces can set its gap. The melt's height is fixed by an assumed volume for each oxide, which the added thickness mostly repeats.", "note": "This is one small glass. Its step scatters from glass to glass by 0.6 to 1.2 V, depending on the layer, so only the mean of many is a prediction. A state's shares are as the DFT code divides it among the atoms, and another division would give other shares.", "zero_of_the_shifts": "The blank only adds HfO₂ to HfO₂, which should shift nothing, yet its vacuum step lies 0.26 ± 0.05 V from that of the stack with no layer, for an unknown cause. So the zero of these shifts is unsure by about that much, and those from the blank were mostly more negative than the measured ones. This layer's mean shift is negative from the blank and positive from the stack with no layer, so the calculation doesn't show which way it moves a threshold.", "threshold_shift_of_all_cells_V": {"mean": -0.203, "standard_error": 0.084, "cells": 128, "mean_from_the_stack_with_no_layer": 0.062}, "r2SCAN": {"vacuum_step_hafnia_less_silica_eV": -1.982, "slab_gap_eV": 2.671, "highest_filled_state_shares": {"O": 0.94, "Si": 0.05, "Hf": 0.0, "Mg": 0.01, "Ti": 0.0}, "lowest_empty_state_shares": {"O": 0.19, "Si": 0.0, "Hf": 0.04, "Mg": 0.0, "Ti": 0.76}, "threshold_shift_V": 0.928, "largest_force_left_eV_per_angstrom": 0.117, "dopants": {"Mg": {"effective_coordination_number": 4.42, "oxygen_bond_angstrom": 2.051, "share_of_its_oxygens_on_Si": 0.31, "share_of_its_oxygens_on_Hf": 0.62}, "Ti": {"effective_coordination_number": 3.9, "oxygen_bond_angstrom": 1.843, "share_of_its_oxygens_on_Si": 0.29, "share_of_its_oxygens_on_Hf": 0.43}}, "Si_O_Si_bridges": 43, "oxygens_on_one_Si": 10, "O_O_bonds": 0}, "structure_from_the_learned_potentials": {"cell_angstrom": [10.5, 10.5, 29.0], "elements": "O Si O O O Si Si Si Si O O Si O O Si O O Si O O O Si O O O O O Si Si Si O O O O O Si O Si O Si O O O Si Si O O O Si Si O O Si O Si O O O O O O Si O O Si O O O O O O Si Hf O O Hf O Hf O Hf O O Hf O Hf O O O O O Hf Hf Hf O O Hf O O O Hf O Hf O Hf O O O O Hf Hf Hf Hf O Hf O O O Hf O O O O O Hf O Hf O O O O Hf O O O O Hf O O O O O Hf O O Mg O O O O O O Mg O O O Mg O Mg Ti O O Ti Ti Ti", "tags": "00010110100001111010110111100011010001011100000110011110100001100101011122221121112222111111222122112222111122111222211221212211111221112122221111111111111111111111", "positions_angstrom": [[9.705, 2.914, 5.55], [5.353, 4.503, 6.961], [2.316, 9.972, 6.074], [6.26, 4.055, 11.154], [0.91, 6.389, 7.89], [9.282, 6.244, 12.16], [6.615, 9.775, 11.223], [0.956, 6.766, 6.291], [1.801, 7.142, 11.916], [6.154, 0.969, 8.156], [7.594, 1.298, 5.988], [10.492, 2.656, 8.7], [0.578, 3.699, 7.605], [7.485, 8.77, 10.286], [4.192, 1.833, 11.633], [1.642, 7.275, 10.311], [1.65, 10.094, 10.685], [9.18, 1.547, 6.326], [5.308, 9.988, 10.277], [6.654, 5.392, 6.581], [9.554, 1.964, 12.154], [2.135, 10.097, 12.223], [1.204, 1.643, 9.078], [2.368, 8.501, 12.562], [5.84, 6.609, 16.928], [5.416, 1.904, 12.725], [8.627, 6.859, 13.502], [7.882, 5.614, 7.587], [3.874, 9.891, 6.611], [2.011, 6.292, 9.076], [0.328, 6.733, 12.494], [6.288, 6.378, 10.101], [5.508, 2.968, 6.444], [4.873, 4.395, 14.199], [10.183, 0.298, 5.977], [0.75, 9.684, 6.54], [4.953, 0.424, 5.908], [7.619, 7.273, 9.833], [9.308, 1.839, 7.925], [2.398, 4.391, 11.395], [9.749, 0.318, 10.049], [2.744, 5.798, 12.222], [0.666, 5.363, 5.468], [6.073, 1.426, 6.59], [3.725, 6.947, 6.773], [9.153, 5.271, 6.742], [5.13, 4.514, 8.582], [2.221, 4.836, 9.828], [10.014, 3.395, 11.59], [10.303, 4.247, 6.283], [4.221, 5.457, 6.316], [9.92, 3.424, 9.982], [0.737, 0.13, 9.489], [9.438, 9.756, 12.409], [6.302, 4.782, 9.719], [3.804, 10.355, 8.175], [7.48, 0.666, 11.239], [2.442, 7.147, 5.837], [4.506, 8.368, 6.536], [0.769, 9.697, 8.173], [0.193, 8.203, 6.074], [4.922, 7.775, 16.246], [6.355, 9.294, 12.722], [7.91, 7.113, 8.237], [4.909, 0.551, 9.125], [1.542, 6.044, 14.698], [7.689, 4.542, 8.808], [4.399, 1.8, 10.02], [3.37, 6.848, 8.37], [3.531, 3.322, 11.763], [8.87, 6.676, 10.683], [9.079, 0.495, 11.521], [0.89, 6.55, 23.094], [0.881, 2.547, 21.525], [0.89, 5.073, 21.71], [4.388, 1.296, 23.106], [7.788, 9.275, 17.862], [8.159, 1.921, 15.31], [2.639, 5.399, 23.526], [1.393, 1.597, 14.885], [9.674, 5.614, 16.156], [2.707, 2.993, 14.813], [6.137, 3.959, 22.0], [6.14, 0.147, 23.532], [0.886, 1.292, 23.105], [7.886, 10.326, 21.711], [4.678, 3.324, 17.753], [9.379, 6.702, 18.943], [2.67, 8.663, 19.786], [1.306, 0.343, 13.364], [7.99, 2.503, 19.255], [4.529, 2.108, 19.348], [7.888, 6.548, 23.096], [4.384, 7.796, 21.518], [0.888, 10.328, 21.704], [0.676, 7.836, 19.374], [2.636, 2.589, 23.48], [7.883, 2.549, 21.52], [3.227, 4.976, 16.528], [6.364, 0.19, 17.277], [6.14, 7.838, 23.473], [7.887, 1.297, 23.104], [4.389, 10.324, 21.717], [2.638, 3.957, 22.004], [9.74, 1.305, 19.25], [7.886, 0.101, 14.777], [9.694, 3.803, 19.853], [0.961, 3.626, 17.849], [6.137, 9.21, 22.001], [9.637, 9.213, 21.99], [5.942, 4.999, 18.214], [9.848, 5.001, 17.967], [7.871, 4.175, 17.956], [4.388, 6.543, 23.101], [2.631, 7.841, 23.471], [9.63, 2.593, 23.482], [7.883, 7.798, 21.511], [2.67, 10.051, 17.915], [3.926, 8.298, 17.534], [9.639, 5.404, 23.524], [4.387, 5.072, 21.71], [6.101, 3.682, 19.876], [9.638, 7.844, 23.461], [4.529, 7.64, 19.444], [4.384, 2.545, 21.521], [2.636, 9.21, 21.996], [2.698, 3.637, 19.814], [5.646, 9.192, 15.866], [9.559, 9.022, 19.925], [6.013, 8.965, 19.876], [7.798, 7.973, 19.383], [9.639, 0.149, 23.522], [6.138, 5.397, 23.524], [2.446, 1.095, 19.268], [4.499, 0.458, 18.029], [0.895, 2.396, 19.459], [2.633, 0.147, 23.525], [5.864, 1.464, 15.718], [7.887, 5.076, 21.708], [0.89, 7.798, 21.507], [6.135, 2.59, 23.475], [9.636, 3.961, 22.005], [4.074, 7.114, 15.042], [8.049, 1.469, 17.329], [4.447, 2.918, 15.711], [2.141, 0.506, 16.331], [10.064, 8.295, 15.207], [0.76, 9.248, 18.003], [7.419, 3.282, 14.029], [6.406, 1.236, 19.253], [1.06, 3.705, 11.984], [5.943, 10.484, 14.197], [10.09, 2.191, 15.363], [4.035, 5.756, 18.962], [6.4, 6.483, 19.498], [9.499, 10.238, 18.114], [1.305, 6.089, 18.501], [8.598, 8.969, 13.892], [10.237, 6.679, 14.758], [9.181, 4.624, 12.228], [3.497, 0.49, 12.195], [2.591, 4.794, 18.213], [3.212, 5.486, 14.78], [6.037, 3.646, 12.995]]}, "structure_after_r2SCAN": {"cell_angstrom": [10.5, 10.5, 29.0], "elements": "O Si O O O Si Si Si Si O O Si O O Si O O Si O O O Si O O O O O Si Si Si O O O O O Si O Si O Si O O O Si Si O O O Si Si O O Si O Si O O O O O O Si O O Si O O O O O O Si Hf O O Hf O Hf O Hf O O Hf O Hf O O O O O Hf Hf Hf O O Hf O O O Hf O Hf O Hf O O O O Hf Hf Hf Hf O Hf O O O Hf O O O O O Hf O Hf O O O O Hf O O O O Hf O O O O O Hf O O Mg O O O O O O Mg O O O Mg O Mg Ti O O Ti Ti Ti", "tags": "00010110100001111010110111100011010001011100000110011110100001100101011122221121112222111111222122112222111122111222211221212211111221112122221111111111111111111111", "positions_angstrom": [[9.705, 2.914, 5.55], [5.353, 4.503, 6.961], [2.316, 9.972, 6.074], [6.206, 4.07, 11.12], [0.91, 6.389, 7.89], [9.214, 6.274, 12.102], [6.627, 9.791, 11.183], [0.956, 6.766, 6.291], [1.724, 7.172, 11.918], [6.154, 0.969, 8.156], [7.594, 1.298, 5.988], [10.492, 2.656, 8.7], [0.578, 3.699, 7.605], [7.488, 8.782, 10.261], [4.19, 1.843, 11.624], [1.632, 7.272, 10.314], [1.779, 10.1, 10.608], [9.18, 1.547, 6.326], [5.3, 9.985, 10.271], [6.654, 5.392, 6.581], [9.48, 1.998, 12.172], [2.159, 10.124, 12.17], [1.204, 1.643, 9.078], [2.298, 8.531, 12.565], [5.617, 6.844, 16.816], [5.411, 1.955, 12.708], [8.471, 6.913, 13.376], [7.882, 5.614, 7.587], [3.874, 9.891, 6.611], [2.011, 6.292, 9.076], [0.232, 6.812, 12.467], [6.28, 6.392, 10.094], [5.508, 2.968, 6.444], [4.751, 4.51, 14.105], [10.183, 0.298, 5.977], [0.75, 9.684, 6.54], [4.953, 0.424, 5.908], [7.605, 7.285, 9.808], [9.308, 1.839, 7.925], [2.342, 4.378, 11.41], [9.81, 0.308, 10.111], [2.623, 5.79, 12.281], [0.666, 5.363, 5.468], [6.073, 1.426, 6.59], [3.725, 6.947, 6.773], [9.153, 5.271, 6.742], [5.13, 4.514, 8.582], [2.2, 4.843, 9.852], [9.96, 3.408, 11.574], [10.303, 4.247, 6.283], [4.221, 5.457, 6.316], [9.901, 3.425, 9.972], [0.77, 0.127, 9.483], [9.348, 9.779, 12.463], [6.298, 4.797, 9.697], [3.804, 10.355, 8.175], [7.475, 0.686, 11.176], [2.442, 7.147, 5.837], [4.506, 8.368, 6.536], [0.769, 9.697, 8.173], [0.193, 8.203, 6.074], [4.692, 7.934, 16.022], [6.372, 9.331, 12.694], [7.91, 7.113, 8.237], [4.909, 0.551, 9.125], [1.378, 6.311, 14.683], [7.689, 4.542, 8.808], [4.377, 1.794, 10.017], [3.37, 6.848, 8.37], [3.49, 3.317, 11.756], [8.874, 6.674, 10.609], [9.062, 0.507, 11.538], [0.671, 6.662, 22.836], [0.663, 2.66, 21.268], [0.671, 5.185, 21.452], [4.169, 1.408, 22.848], [7.576, 9.413, 17.621], [8.004, 2.051, 15.161], [2.421, 5.512, 23.268], [1.231, 1.816, 14.632], [9.443, 5.661, 15.928], [2.483, 3.29, 14.608], [5.918, 4.072, 21.742], [5.921, 0.26, 23.274], [0.667, 1.405, 22.848], [7.667, 10.439, 21.454], [4.447, 3.446, 17.55], [9.17, 6.855, 18.668], [2.454, 8.805, 19.536], [1.261, 0.474, 13.175], [7.767, 2.638, 19.014], [4.295, 2.22, 19.11], [7.67, 6.661, 22.838], [4.166, 7.909, 21.26], [0.669, 10.44, 21.446], [0.467, 7.998, 19.107], [2.418, 2.702, 23.222], [7.664, 2.662, 21.262], [3.104, 5.146, 16.367], [6.153, 0.329, 17.059], [5.922, 7.951, 23.216], [7.668, 1.41, 22.846], [4.17, 10.436, 21.459], [2.419, 4.07, 21.746], [9.531, 1.436, 19.02], [7.665, 0.238, 14.681], [9.478, 3.936, 19.603], [0.764, 3.774, 17.612], [5.919, 9.323, 21.744], [9.418, 9.326, 21.732], [5.716, 5.139, 18.014], [9.638, 5.134, 17.758], [7.642, 4.319, 17.73], [4.17, 6.656, 22.843], [2.413, 7.954, 23.213], [9.412, 2.706, 23.224], [7.665, 7.911, 21.253], [2.452, 10.204, 17.633], [3.637, 8.434, 17.259], [9.42, 5.516, 23.266], [4.168, 5.185, 21.453], [5.884, 3.812, 19.639], [9.42, 7.957, 23.203], [4.315, 7.778, 19.171], [4.166, 2.658, 21.263], [2.418, 9.322, 21.738], [2.469, 3.767, 19.588], [5.406, 9.35, 15.644], [9.341, 9.153, 19.668], [5.796, 9.094, 19.609], [7.583, 8.094, 19.119], [9.42, 0.262, 23.264], [5.919, 5.51, 23.266], [2.22, 1.232, 19.001], [4.29, 0.559, 17.824], [0.678, 2.523, 19.207], [2.414, 0.26, 23.267], [5.658, 1.644, 15.555], [7.669, 5.189, 21.451], [0.671, 7.911, 21.249], [5.916, 2.702, 23.217], [9.417, 4.074, 21.747], [3.942, 7.199, 14.8], [7.856, 1.609, 17.145], [4.228, 3.069, 15.539], [2.019, 0.733, 16.055], [9.686, 8.418, 15.21], [0.552, 9.414, 17.739], [7.338, 3.506, 13.959], [6.185, 1.377, 19.019], [1.014, 3.665, 11.987], [5.739, 10.682, 13.996], [9.938, 2.268, 15.24], [3.814, 5.887, 18.787], [6.192, 6.594, 19.31], [9.283, 10.38, 17.841], [1.078, 6.242, 18.255], [8.234, 9.026, 13.797], [10.033, 6.857, 14.672], [9.161, 4.659, 12.195], [3.568, 0.466, 12.241], [2.372, 4.943, 18.0], [2.99, 5.604, 14.604], [5.931, 3.769, 12.956]]}, "run_times": ["melt and quench of 2 cells with the learned potential PET-MAD, 64 runs (164 atoms): 3,174 to 5,339 s each on 4 vCPUs (AMD EPYC, Intel Xeon).", "r²SCAN relaxation, 128 runs (164 atoms): 105 to 850 s each on 16 vCPUs (AMD EPYC, Intel Xeon).", "HSE06 single point, 4 runs (164 atoms): 424 to 1,184 s each on 16 vCPUs (AMD EPYC, Intel Xeon)."]}